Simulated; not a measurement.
{"formula": "Bi12SiO20", "space_group": "I23", "property": "relaxed structure and ground state", "method": {"name": "LDA", "program": "dft", "in_general": "The crystal is relaxed with density functional theory in a plane-wave PAW code, using LDA, the local density approximation, with spin. DFT starts from a learned potential's guess (PET-MAD or PET-OMat) where that lies near the starting structure, and from the starting structure too where the guess goes far. A few collinear magnetic orders are tried wherever a moment survives, and the relaxation keeps the starting symmetry unless such an order lowers it. All this is at 0 K, for perfectly ordered crystals, without zero-point energy, spin–orbit coupling, a Hubbard U or long-range dispersion forces.", "caveats": ["Spin–orbit coupling, which is left out, may narrow this gap. In our tests on 266 insulators with bismuth, pooled over methods from PBE and r²SCAN to hybrids and G₀W₀, it took 0.45 eV off the gap in the median, and up to 1.7.", "Its PAW files were made for PBE, and in tests two programs' LDA formation energies typically differed by 0.01 eV per atom, and by 0.02 in oxides."]}, "values": {"volume_Å3_per_atom": 14.91, "density_g_per_cm3": 9.64, "formation_energy_eV_per_atom": -1.63, "band_gap_eV": 2.35, "least_direct_gap_eV": 2.67, "magnetic_order": "none"}, "structure": {"cell": {"a": 9.947}, "sites": [["Bi", "24f", 0.0139, 0.1743, 0.3191], ["Si", "2a", 0, 0, 0], ["O", "8c", 0.1986, 0.1986, 0.1986], ["O", "8c", 0.4046, 0.4046, 0.4046], ["O", "24f", 0.0116, 0.3679, 0.757]], "relaxed_in": "LDA", "starting_structure": "a measured one from the Crystallography Open Database", "before_relaxation": {"space_group": "I23", "cell": {"a": 10.104}, "sites": [["Bi", "24f", 0.0159, 0.1757, 0.3173], ["Si", "2a", 0, 0, 0], ["O", "8c", 0.1965, 0.1965, 0.1965], ["O", "8c", 0.406, 0.406, 0.406], ["O", "24f", 0.0147, 0.3655, 0.7528]]}}, "measured": ["Measured at an unlisted temperature: a = 10.104 Å (Appl. Phys. A 74, S1016, 2002; COD 1533225). The relaxed volume is 4.6% smaller. In the measured cell, the relaxed fractional coordinates put every atom within 0.06 Å of its measured place."], "notes_on_the_results": {"notes": ["Relaxed Bi₁₂SiO₂₀: space group I23, 33 atoms in the primitive cell, 14.91 Å³ per atom, 9.64 g/cm³", "Neighbours: Bi has 7 O (3 at 2.08 to 2.21, 2 at 2.54 to 2.60 and 2 at 2.98 to 3.06 Å) [1 more O at 3.39 Å]. Si has 4 O at 1.64 Å [SiO₄ tetrahedron]. O1 has 3 Bi at 2.21 Å. O2 has 1 Si at 1.64 Å and 3 Bi at 2.60 Å. O3 has 5 Bi (2 at 2.08 to 2.21, 1 at 2.54 and 2 at 2.98 to 3.06 Å, the nearest two 117° apart). The shortest Bi–Bi distance is 3.48 Å and Bi–Si 3.62 Å.", "Formation energy: −1.630 eV per atom, from rhombohedral Bi (space group R-3m), Si (space group Fd-3m) and O₂ molecules.", "Magnetism: no moments survive from a start with parallel spins.", "Band gap (LDA): 2.35 eV, indirect, from Γ to H. The least direct gap is 2.67 eV, at a point near k = (0.6, 0, 0). Spin–orbit coupling, which is left out, may narrow this gap. In our tests on 266 insulators with bismuth, pooled over methods from PBE and r²SCAN to hybrids and G₀W₀, it took 0.45 eV off the gap in the median, and up to 1.7. Here k is in the reciprocal axes of the conventional cell."]}, "run_times": {"this_calculation": ["The learned potential PET-MAD, first guess at the structure, which DFT may not use (33 atoms): 16 s on 4 vCPUs (AMD EPYC).", "LDA single point (33 atoms, 3×3×3 k-mesh, spin-polarised): 47 s on 4 vCPUs (Intel Xeon).", "LDA relaxation (33 atoms, 3×3×3 k-mesh, 10 steps): 3.8 min on 4 vCPUs (Intel Xeon).", "LDA relaxation (33 atoms, 5×5×5 k-mesh, 2 steps): 17 s on 16 vCPUs (AMD EPYC).", "LDA single point with band energies, 2 runs (33 atoms, 3×3×3 k-mesh): 17 s (bands at 25 k-points) and 23 s (bands at 37 k-points) on 16 vCPUs (AMD EPYC).", "Together these used 34 vCPU-minutes."]}}